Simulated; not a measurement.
{"formula": "Y2MnCo3", "space_group": "P6_3/mmc", "property": "relaxed structure and formation energy", "method": {"name": "r²SCAN", "program": "dft", "known_error": "On magnetic metals in our tests, it missed measured formation enthalpies by 0.08 eV per atom and volumes by 2% on average. Its competing phases and elements may have used any of our builds. Put on one zero, their energies agreed within 0.13 meV per atom in nine of ten, but about one magnetic run in fifty ended in another state."}, "notes": ["A learned potential took the relaxation's first steps, and DFT finished it. No distortion of lower symmetry was looked for, except any that an order of spins or orbitals brings, so the crystal may be unstable against one.", "The hull is built from a list of measured and predicted phases of these elements, in the same method. Most of those were relaxed by a learned potential and then loosely by DFT, which in a few left the potential's cell as it was.", "In our tests the cohesive energies of 22 transition metals missed by 0.4 eV per atom on average, and a compound carries its elements' errors in proportion.", "The states at the Fermi level are averaged over about 0.1 eV.", "The formation energy is relative to hcp Y (ferromagnetic in r²SCAN, unlike the real metal; the moments lower that metal by about 40 meV per Y atom), antiferromagnetic δ-Mn (lower in r²SCAN than its usual form) and ferromagnetic fcc Co (lower in r²SCAN than its usual form).", "Our list of phases has no other structure of this formula, so none was compared.", "r²SCAN puts the magnetic metals Cr, Fe and Co too low in energy beside many of their compounds, so one that has been made can seem unstable, most of all where that element is among its competing phases. In our tests, the formation energies of CoSb, Co₂P, Zr₂Co, HfCo₂, FeGe, FeSi and Cr₃Si lay about 0.1 to 0.2 eV per atom above measured ones, but those of Pt's alloys with Cr or Fe (CrPt₃, FePt, FePt₃ and Fe₃Pt) lay about as far below.", "r²SCAN can give a metal moments that are too large, or that the real one lacks, and can choose the wrong order."], "values": {"formation_energy_eV_per_atom": -0.075, "energy_above_hull_meV_per_atom": 74, "cohesive_energy_eV_per_atom": 4.35, "band_gap_eV": 0.0, "states_at_fermi_level_per_eV_per_atom": 0.71, "unenhanced_sommerfeld_coefficient_mJ_per_K2_per_mol_of_atoms": 1.67, "density_g_per_cm3": 6.9, "volume_Å3_per_atom": 16.42, "magnetic_order": "ferromagnetic", "kind_of_order_is_decided_in_this_method": true, "net_moment_μB_per_formula_unit": 6.83, "dimensions_of_bonding": 3, "is_polar": false, "nearest_neighbours_Å": {"Co–Co": 2.56, "Mn–Co": 2.62, "Y–Co": 3.02}, "neighbours": {"Y": "9 Co (6 at 3.02 and 3 at 3.11 Å), 3 Mn at 3.02 Å and 4 Y (1 at 3.17 and 3 at 3.18 Å)", "Mn": "6 Co at 2.62 Å and 6 Y at 3.02 Å [icosahedron]", "Co": "4 Co (2 at 2.56 and 2 at 2.57 Å), 2 Mn at 2.62 Å and 6 Y (4 at 3.02 and 2 at 3.11 Å) [icosahedron]"}, "lowest_mixture_of_other_formulas": [{"formula": "YCo", "space_group": "R-3m", "share_of_atoms": 0.567, "formation_energy_eV_per_atom": -0.116, "structure_is_from": "the Materials Project"}, {"formula": "Mn2Co", "space_group": "I4/mmm", "share_of_atoms": 0.25, "formation_energy_eV_per_atom": -0.227, "structure_is_from": "our own calculations"}, {"formula": "Y3Co8", "space_group": "Im-3m", "share_of_atoms": 0.183, "formation_energy_eV_per_atom": -0.14, "structure_is_by_analogy": true}], "energy_above_that_mixture_meV_per_atom": 74}, "structure": {"cell": {"a": 5.13, "c": 8.647}, "sites": [["Y", "4f", "1/3", "2/3", 0.0665], ["Mn", "2a", 0, 0, 0], ["Co", "6h", 0.8327, 0.6654, 0.25]], "relaxed_in": "r²SCAN", "before_relaxation": {"source": "a calculated one from the Alexandria database", "space_group": "P6_3/mmc", "cell": {"a": 5.199, "c": 8.181}, "sites": [["Y", "4f", "1/3", "2/3", 0.0626], ["Mn", "2a", 0, 0, 0], ["Co", "6h", 0.8327, 0.6654, 0.25]]}}, "run_times": {"relaxation_and_ground_state": ["The learned potential PET-OMat, first guess at the structure, which DFT may not use (12 atoms): 10 s on 4 vCPUs (AMD EPYC).", "r²SCAN single point, 3 runs (12 atoms, spin-polarised): from 8 s (75 k-points) to 13 s (320 k-points, light settings) on 4 vCPUs (AMD EPYC), summing to 34 s.", "r²SCAN single point, 9 runs (spin-polarised): from 8 s to 46 s (both of those: 12 atoms, 320 k-points, light settings) on 16 vCPUs, summing to 3.3 min.", "r²SCAN relaxation, 5 runs (12 atoms, spin-polarised): from 11 s (320 k-points, 4 steps) to 78 s (320 k-points, 10 steps) on 16 vCPUs, summing to 2.5 min.", "r²SCAN single point (12 atoms, 320 k-points, spin-polarised, light settings): 27 s on 4 vCPUs (AMD EPYC).", "r²SCAN single point with band energies (12 atoms, 600 k-points, bands at 125 k-points, spin-polarised): 24 s on 16 vCPUs (AMD EPYC).", "Together these used 1.7 vCPU-hours."]}}